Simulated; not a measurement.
{"formula": "NaNi2Mo2O10H3", "space_group": "C2/m", "property": "effective masses", "method": {"name": "r²SCAN+U without spin–orbit coupling or phonons, as the bare bands' conductivity masses, averaged over each edge's carriers at 300 K", "program": "The DFT code and BoltzTraP2 26.3.1"}, "notes": ["A carrier's mass is the harmonic mean over directions.", "The distance to the next band is the least at one k-point, among the states within 0.1 eV of the edge.", "The moments are held in their order, which a real crystal may have lost at 300 K. Another order, even of nearly the same energy, can halve or double a heavy mass.", "Values are capped at 50 mₑ. A heavier mass is only rough, and the interpolation's noise can make it far too light.", "These masses can depend strongly on the U, and with the same U two codes differed by a quarter in one of our tests. Real carriers in such a crystal may hop as small polarons, which are left out.", "The remaining notes are on the crystal's structure and ground state.", "In our tests on oxides of divalent Mn or Ni, the gap in r²SCAN with a U was mostly too narrow, by up to 1.8 eV.", "r²SCAN+U can choose the wrong magnetic order, or give one to a crystal that really has none."], "caution": "Some of these results are doubtful; see the notes after them.", "structure": {"cell": {"a": 9.269, "b": 6.257, "c": 7.585, "beta": 115.86}, "sites": [["Na", "2a", 0, 0, 0], ["Ni", "4f", 0.25, 0.25, 0.5], ["Mo", "4i", 0.4216, 0, 0.2169], ["O", "4i", 0.1457, 0, 0.5803], ["O", "4i", 0.2638, 0, 0.9844], ["O", "4i", 0.3324, 0, 0.3889], ["O", "8j", 0.0416, 0.271, 0.2437], ["H", "2c", 0, 0, 0.5], ["H", "4i", 0.1801, 0, 0.7219]], "relaxed_in": "r²SCAN+U (U = 2.4 eV on Ni and 2.7 eV on Mo)", "starting_structure": "a calculated one from the Materials Project"}, "values": {"electron_mass_mₑ": 5.8, "electron_masses_by_direction_mₑ": {"at 3° from a": 2.7, "along b": 9.1, "at 3° from the normal to the ab plane": 25}, "electron_density_of_states_mass_mₑ": 8.4, "effective_density_of_conduction_states_at_300_K_per_cm3": 6.1e+20, "distance_to_the_next_conduction_band_of_its_spin_eV": 0.0, "hole_mass_mₑ": 3.9, "hole_masses_by_direction_mₑ": {"along b": 1.4, "at 8° from the normal to the bc plane": 18, "at 8° from c": "over 50"}, "hole_density_of_states_mass_mₑ": 7.1, "effective_density_of_valence_states_at_300_K_per_cm3": 4.8e+20, "distance_to_the_next_valence_band_of_its_spin_eV": 0.19}, "ground_state": {"method": "r²SCAN+U", "program": "dft", "energy_above_hull_meV_per_atom": 0, "magnetic_order": "antiferromagnetic"}, "notes_on_the_results": {"notes": ["Holes: 1.43 mₑ along b, 18.0 at 8° from the normal to the bc plane and 61 at 8° from c, with a harmonic mean of 3.90. Their density-of-states mass, with all bands and valleys, is 7.12 mₑ. At the edge's own wavevector, the next band of its spin lies 0.27 eV lower. Among the states within 0.1 eV of the edge, that vertical distance falls to about 0.19 eV.", "The magnetic cell is twice as large as the crystal's primitive cell. That folds the bands, so the next band can be the same one, brought from another wavevector."], "on_the_method": {"known_error": "We have no test on magnets or on bands as narrow as its electrons' and holes', whose masses depend strongly on the functional and the U, and whose real carriers often hop as small polarons."}}, "run_times": {"this_property": ["r²SCAN+U single point with band energies, 6 runs (36 atoms, 96 k-points, spin-polarised): from 43 s (bands at 46 k-points) to 4.1 min (bands at 251 k-points) on 16 vCPUs, summing to 13 min.", "BoltzTraP2, band interpolation and Boltzmann transport (36 atoms, 18 bands, 544 irreducible k-points): 10 s on 4 vCPUs (AMD EPYC).", "Together these used 3.4 vCPU-hours."]}}